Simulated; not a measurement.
{"formula": "Pt2Si", "space_group": "I4/mmm", "property": "relaxed structure and ground state", "method": {"name": "RPBE", "program": "dft", "in_general": "The crystal is relaxed with density functional theory in a plane-wave PAW code, using RPBE, a GGA functional, with spin. DFT starts from a learned potential's guess (PET-MAD or PET-OMat) where that lies near the starting structure, and from the starting structure too where the guess goes far. A few collinear magnetic orders are tried wherever a moment survives, and the relaxation keeps the starting symmetry unless such an order lowers it. All this is at 0 K, for perfectly ordered crystals, without zero-point energy, spin–orbit coupling, a Hubbard U or long-range dispersion forces."}, "structure": {"cell": {"a": 3.991, "c": 6.046}, "sites": [["Pt", "4d", 0, 0.5, 0.25], ["Si", "2a", 0, 0, 0]], "relaxed_in": "RPBE", "starting_structure": "a measured one from the Crystallography Open Database", "before_relaxation": {"space_group": "I4/mmm", "cell": {"a": 3.948, "c": 5.963}, "sites": [["Pt", "4d", 0, 0.5, 0.25], ["Si", "2a", 0, 0, 0]]}}, "values": {"volume_Å3_per_atom": 16.05, "density_g_per_cm3": 14.42, "formation_energy_eV_per_atom": -0.709, "band_gap_eV": 0.0, "magnetic_order": "none"}, "measured": ["Measured at an unlisted temperature: a = 3.948 Å and c = 5.963 Å (Zeitschrift für Metallkunde 69, 524, 1978; COD 1539010). The relaxed volume is 3.6% larger."], "notes_on_the_results": {"notes": ["Relaxed Pt₂Si: space group I4/mmm, 3 atoms in the primitive cell, 16.05 Å³ per atom, 14.42 g/cm³", "Neighbours: Pt has 4 Si at 2.50 Å and 6 Pt (4 at 2.82 and 2 at 3.02 Å). Si has 8 Pt at 2.50 Å [cube]. The shortest Si–Si distance is 3.99 Å.", "Formation energy: −0.709 eV per atom, from fcc Pt (space group Fm-3m) and Si (space group Fd-3m).", "Magnetism: no moments. No lower state came from starting with parallel spins.", "Band gap (RPBE): none, so it is a metal. The density of states at the Fermi level, averaged over about 0.1 eV, is 0.26 per eV per atom."]}, "run_times": {"this_calculation": ["RPBE single point, 4 runs (3 atoms): from 3 s (200 k-points, spin-polarised) to 7 s (9×9×9 k-mesh, spin-polarised, light settings) on 4 vCPUs, summing to 16 s.", "RPBE relaxation, 2 runs (3 atoms): 4 s (800 k-points, 6 steps) and 10 s (17×17×17 k-mesh, 7 steps) on 4 vCPUs (AMD EPYC).", "RPBE single point with band energies (3 atoms, 10×10×10 k-mesh, bands at 424 k-points): 4 s on 4 vCPUs (AMD EPYC).", "Together these used 2.3 vCPU-minutes."]}}